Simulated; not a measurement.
{"formula": "LiCuPtO4", "space_group": "Imma", "property": "refractive index and optical absorption", "method": {"name": "r²SCAN by independent particles, moved to HSE06's gap, without excitons, local fields, phonons or spin–orbit coupling", "program": "dft", "known_error": "We have no test on magnets, and in our tests on 54 other crystals with direct gaps over 1.2 eV, it missed the refractive index measured below the gap by 3% on average."}, "notes": ["The onsets share the error of HSE06's gap. In our tests on nine magnetic oxides of copper, HSE06's gap was always wider than the measured one, by 1.4 eV on average.", "The remaining notes are on the crystal's structure and ground state.", "r²SCAN can choose the wrong magnetic order, or give one to a crystal that really has none."], "caution": "Some of these results are doubtful; see the notes after them.", "structure": {"cell": {"a": 5.828, "b": 6.092, "c": 8.415}, "sites": [["Li", "4e", 0, 0.25, 0.6339], ["Cu", "4c", 0.25, 0.25, 0.25], ["Pt", "4a", 0, 0, 0], ["O", "8h", 0, 0.0276, 0.2383], ["O", "8i", 0.2262, 0.25, 1.0128]], "relaxed_in": "r²SCAN", "starting_structure": "a calculated one from the Alexandria database"}, "values": {"refractive_index_at_long_wavelengths": 2.48, "electronic_permittivity": 6.14, "refractive_index_at_589_nm": 2.89, "refractive_index_at_589_nm_by_polarisation": {"along a": 3.03, "along b": 2.75, "along c": 2.9}, "birefringence_at_long_wavelengths": 0.044, "birefringence_at_589_nm": 0.286, "abbe_number": null, "onset_of_direct_absorption_at_1_per_μm_eV": 2.08, "onset_above_band_gap_eV": 0.17, "onset_of_direct_absorption_at_10_per_μm_eV": 2.69, "direct_absorption_at_589_nm_per_μm": 1.9, "efficiency_of_an_ideal_solar_cell_0.5_μm_thick_by_direct_absorption_percent": 18.1}, "ground_state": {"method": "r²SCAN", "program": "dft", "energy_above_hull_meV_per_atom": 0, "magnetic_order": "antiferromagnetic"}, "notes_on_the_results": {"notes": ["Every transition is moved up by 1.47 eV, which makes the least direct gap 2.08 eV, as in HSE06. The band gap in HSE06 is 1.92 eV, and without phonons nothing is absorbed between the two.", "The transition across r²SCAN's least direct gap is weak: its Kane energy 2|p|²/m is 0.05 eV, as a mean over polarisations (0.16 along a, 0.00 along b and 0.00 along c). No transition at that point up to 3.0 eV higher has a mean Kane energy of 1 eV.", "Some polarisation reaches 1 per μm at 2.08 eV, and at 2.39 eV all of them do, a spread of 0.31 eV. By axis, it is first reached at 2.08 eV along a, 2.39 eV along b and 2.15 eV along c.", "Up to 9 eV, the mean ε₂, smoothed by 0.1 eV, has peaks of 7.3 at 3.0 eV, 4.3 at 4.2 eV and 7.5 at 6.5 eV.", "Light of 589 nm lies above the direct gap, so the index there is the real part of a complex one, which we haven't tested and which can change fast with the wavelength. The mean index rises by 0.4118 from 656 to 486 nm, for an Abbe number of 4.6, which doesn't count, since the crystal absorbs at or near those wavelengths.", "Sunlight (AM1.5G) offers 16.6 mA/cm² above the band gap of 1.92 eV, of which a film 500 nm thick on a mirror, with no reflection at its front, absorbs 12.2 by direct transitions. With only the radiative loss of a perfect absorber with that gap, a film's efficiency would be 18.1%. That is as uncertain as the absorption near the edge.", "The shift exceeds the gap that it corrects, so the strength of the absorption near the edge is uncertain. Where that absorption is strong, the index is uncertain too, even at long wavelengths. In a magnet one shift for all transitions is crude, and those within an ion's own shell, which colour many such crystals, are missing. If p, d or f levels of Pt form a band edge, spin–orbit coupling mixes them, which can brighten a weak or forbidden transition, though not one that parity forbids, and can shrink the spread between polarisations.", "The remaining notes are on the crystal's structure and ground state.", "Against the structure on which the magnetic orders were first compared, the lowest one's relaxation strains the crystal by up to 2.7% and shifts atoms by up to 0.16 Å.", "Without a U, the gap in r²SCAN of a compound with moments on an open d shell can be several times too narrow."]}, "run_times": {"this_property": ["HSE06 single point with band energies (28 atoms, 24 k-points, bands at 5 k-points, spin-polarised): 1.9 min on 16 vCPUs (Intel Xeon).", "r²SCAN single point with independent-particle optics (28 atoms, 288 k-points, 144-point k-mesh for the optics, 219 bands, k·p interpolation between the k-points, spin-polarised): 2.5 min on 16 vCPUs (Intel Xeon).", "r²SCAN single point with independent-particle optics (28 atoms, 288 k-points, 1 k-point for the optics, 55 empty bands, spin-polarised): 2.2 min on 16 vCPUs (Intel Xeon).", "Together these used 1.8 vCPU-hours."]}}